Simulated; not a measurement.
{"formula": "CaTi2SnO6", "space_group": "Amm2", "property": "spin–orbit splittings at the band edges", "method": {"name": "r²SCAN with spin–orbit coupling", "program": "dft", "known_error": "In our tests on 11 semiconductors with no atom heavier than tellurium, r²SCAN's split-off energies were typically 5% under the measured ones (in Carrier and Wei, arXiv:cond-mat/0403409), while its gaps are usually too narrow, and its spin splittings have had only one test against measurement (Sakano et al., arXiv:1205.3005)."}, "notes": ["The bands, and so the gap, were made self-consistent with spin–orbit coupling, with no atom moved.", "Coordinates of k are in the reciprocal axes of the conventional cell.", "The remaining notes are on the crystal's structure and ground state.", "The gap in r²SCAN is typically 20 to 30% too narrow, by our tests."], "structure": {"cell": {"a": 3.711, "b": 7.502, "c": 9.218}, "sites": [["Ca", "2a", 0, 0, 0], ["Ti", "4e", 0.5, 0.2485, 0.281], ["Sn", "2a", 0, 0, 0.4975], ["O", "2b", 0.5, 0, 0.366], ["O", "2b", 0.5, 0, 0.8191], ["O", "4d", 0, 0.2383, 0.3482], ["O", "4e", 0.5, 0.1964, 0.0974]], "relaxed_in": "r²SCAN", "starting_structure": "a calculated one, made by putting other elements into a structure from the Materials Project or the Crystallography Open Database and relaxing it with the learned potential PET-OMat"}, "values": {"r²SCAN_gap_without_the_coupling_eV": 1.95, "r²SCAN_gap_with_the_coupling_eV": 1.95, "valence_top_at": "zone-boundary point k = (0, 0, 1)", "conduction_bottom_at": "zone-boundary point k = (0, 0, 1)", "valence_spin_splitting_meV": 0, "valence_spin_splitting_coefficient_α_eV_Å": "under 0.05", "conduction_spin_splitting_meV": 0, "conduction_spin_splitting_coefficient_α_eV_Å": "under 0.05"}, "ground_state": {"method": "r²SCAN", "program": "dft", "energy_above_hull_meV_per_atom": 39, "magnetic_order": "none"}, "notes_on_the_results": {"notes": ["Without the coupling, neither edge is a threefold level that lies clear of the other bands, so no split-off energy is given.", "Spins at the valence edge: the band's two branches lie within 1 meV of each other. Near the zone-boundary point k = (0, 0, 1) they have no splitting that is linear in k, or one with a coefficient under 0.05 eV Å. The fit gives about 0.023, which is too small to be resolved here.", "Spins at the conduction edge: the band's two branches lie within 1 meV of each other. Near the zone-boundary point k = (0, 0, 1) they have no splitting that is linear in k, or one with a coefficient under 0.05 eV Å."]}, "run_times": {"this_property": ["r²SCAN+SOC single point with band energies (10 atoms, 72 k-points, with a search for the band edges over many further k-points): 23 s on 16 vCPUs (AMD EPYC)."]}}